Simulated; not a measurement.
{"formula": "RbNa2AgO2", "space_group": "Pnnm", "property": "spin–orbit splittings at the band edges", "method": {"name": "r²SCAN with spin–orbit coupling", "program": "dft", "known_error": "In our tests on 11 semiconductors with no atom heavier than tellurium, r²SCAN's split-off energies were typically 5% under the measured ones (in Carrier and Wei, arXiv:cond-mat/0403409), while its gaps are usually too narrow, and its spin splittings have had only one test against measurement (Sakano et al., arXiv:1205.3005)."}, "notes": ["The bands, and so the gap, were made self-consistent with spin–orbit coupling, with no atom moved.", "The crystal has an inversion, which with time reversal keeps every level twofold, so no band's spins are split.", "Coordinates of k are in the reciprocal axes of the conventional cell.", "The remaining notes are on the crystal's structure and ground state.", "r²SCAN puts Cu's and Ag's filled d levels too high, so such a compound's gap is typically 0.8 to 1.5 eV too narrow, and can close."], "structure": {"cell": {"a": 5.647, "b": 10.039, "c": 3.993}, "sites": [["Rb", "2a", 0, 0, 0], ["Na", "4g", 0.43, 0.2291, 0], ["Ag", "2c", 0, 0.5, 0], ["O", "4g", 0.2272, 0.6559, 0]], "relaxed_in": "r²SCAN", "starting_structure": "a calculated one, made by putting other elements into a structure from the Materials Project or the Crystallography Open Database and relaxing it with the learned potential PET-OMat"}, "values": {"r²SCAN_gap_without_the_coupling_eV": 2.22, "r²SCAN_gap_with_the_coupling_eV": 2.2, "valence_top_at": "zone-boundary point k = (0.5, 0.5, 0)", "conduction_bottom_at": "Γ", "valence_spin_splitting_meV": 0, "valence_spin_splitting_coefficient_α_eV_Å": 0, "conduction_spin_splitting_meV": 0, "conduction_spin_splitting_coefficient_α_eV_Å": 0}, "ground_state": {"method": "r²SCAN", "program": "dft", "energy_above_hull_meV_per_atom": 12, "magnetic_order": "none"}, "notes_on_the_results": {"notes": ["Without the coupling, neither edge is a threefold level that lies clear of the other bands, so no split-off energy is given."]}, "run_times": {"this_property": ["r²SCAN+SOC single point with band energies (12 atoms, 40 k-points, with a search for the band edges over many further k-points): 13 s on 16 vCPUs (Intel Xeon)."]}}